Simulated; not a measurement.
{"formula": "Co4Ni4Pt5", "space_group": "I4/m", "property": "orbital make-up of the electronic states", "method": {"name": "r²SCAN, with Löwdin's projections of the states", "program": "our DFT code", "known_error": "In our tests on 61 crystals, our DFT code and VASP agreed within 0.05 eV on a centre and 1 point on a share nine times in ten, but another choice of orbitals often changes a share by 10 to 60% of itself, and typically moves a centre by 0.1 eV, or by 0.3 for an early metal's d and 0.7 for a metal's p."}, "notes": ["Our DFT code projects the states on free atoms' orbitals, made orthogonal by Löwdin's method, and our own script averages over energy, so counts and shares are approximate.", "A shell's centre is the mean energy of the middle 80% of its filled states, over all its element's atoms, and its marks are the means around their 10% and 90% points. Its count includes its share of the bonds, so a formally empty shell has one too.", "Energies are from the Fermi level, and states are counted down to −12 eV. A shell may have gaps between its marks, so its centre is a mean and needn't be a level. Weight in a distant band can pull a mark far out, and the centre too.", "Densities of states are of both spins, and are converged to about 5%, except beside narrow peaks and in dips. Those at the Fermi level are averaged over about 0.1 eV, so beside a steep edge they take in its tail.", "The rest of the states lies in shells that aren't named, such as most elements' outer s, or in no orbital, as between the atoms. Most metals' empty p shells aren't projected on, so their neighbours' counts and shares take in part of that weight.", "These states are calculated without spin–orbit coupling, which would split Pt 5d.", "The remaining notes are on the crystal's structure and ground state.", "r²SCAN puts the magnetic metals Cr, Fe and Co too low in energy beside many of their compounds, so one that has been made can seem unstable, most of all where that element is among its competing phases.", "r²SCAN can give a metal moments that are too large, or that the real one lacks, and can choose the wrong order."], "structure": {"cell": {"a": 9.418, "c": 3.726}, "sites": [["Co", "8h", 0.1618, 0.2344, 0], ["Ni", "8h", 0.0689, 0.6127, 0], ["Pt", "2a", 0, 0, 0], ["Pt", "8h", 0.293, 0.4643, 0]], "relaxed_in": "r²SCAN", "starting_structure": "a calculated one from the Alexandria database"}, "values": {"filled_shells": {"Co 3d": {"electrons_per_atom": 7.6, "centre_eV": -2.93, "lower_mark_eV": -5.3, "upper_mark_eV": -0.8}, "Ni 3d": {"electrons_per_atom": 8.8, "centre_eV": -2.19, "lower_mark_eV": -4.3, "upper_mark_eV": -0.8}, "Pt 5d": {"electrons_per_atom": 9.0, "centre_eV": -3.92, "lower_mark_eV": -6.3, "upper_mark_eV": -1.2}}, "states_at_the_fermi_level_per_eV_per_atom": 0.66, "mean_states_per_eV_per_atom_in_ranges_from_the_fermi_level": {"−1.5 to 0 eV": 1.34, "−0.3 to 0 eV": 0.76, "0 to 0.3 eV": 0.84, "0 to 1.5 eV": 0.84}, "shares_at_the_fermi_level_percent": {"Co 3d": 42, "Ni 3d": 28, "Pt 5d": 18, "the rest": 12}, "states_at_the_fermi_level_per_eV_per_atom_of_its_element": {"Co 3d": 0.9, "Ni 3d": 0.6, "Pt 5d": 0.32}}, "ground_state": {"method": "r²SCAN", "program": "our DFT code", "energy_above_hull_meV_per_atom": 46, "magnetic_order": "ferromagnetic"}, "notes_on_the_results": {"notes": ["Within 1.5 eV of the Fermi level the density of states, per eV and atom and averaged over about 0.1 eV, is highest (2.50) at −1.45 eV. Within 1.5 eV of the Fermi level it is lowest (0.30) at the upper end of that range."]}, "run_times": {"this_property": ["Our DFT code, r²SCAN single point with density of states (13 atoms, 10×10×10 k-mesh, 19×19×19 k-mesh for the density of states, spin-polarised): 16 min on 16 vCPUs (Intel Xeon)."]}}